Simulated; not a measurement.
{"formula": "Zr3Ti2Ga3", "space_group": "P6_3/mcm", "property": "dilute substitutional solute", "of": {"solute": "Cu"}, "method": {"name": "r²SCAN supercell, relaxed in a fixed cell and corrected for its strain", "program": "dft", "known_error": "In pure non-magnetic metals, plain r²SCAN missed 22 measured heats of solution by 0.13 eV on average and up to 0.5, 32 changes of volume by 0.6 Å³ and up to 3.8, with transition metals' the worst, and 18 bindings with a vacancy by 0.07 eV and up to 0.2, and all three heats at saturation were 0.3 to 0.7 eV too high; no compound was checked; no magnet was checked in this functional."}, "notes": ["One atom of Cu took the place of one of Ga or Ti or Zr in a ferromagnetic supercell of 48 atoms that repeats every 9.6 Å, and the atoms were relaxed in the fixed cell. Each of three unlike sites was calculated.", "The remaining notes are on the crystal's structure and ground state.", "r²SCAN can give a metal moments that are too large, or that the real one lacks, and can choose the wrong order."], "caution": "The crystal's structure or ground state is in some doubt; see the notes after the results.", "values": {"replaces": "Ga", "heat_of_solution_from_its_element_eV": 0.2, "chemical_potential_of_the_replaced_atom_for_that_heat_from_its_element_eV": -1.44, "heat_of_solution_at_saturation_eV": 0.46, "change_of_volume_Å3_per_solute_atom": -2.5, "solute_moment_μB": 0.1}, "structure": {"cell": {"a": 7.928, "c": 5.491}, "sites": [["Zr", "6g", 0.2443, 0, 0.25], ["Ti", "4d", "1/3", "2/3", 0], ["Ga", "6g", 0.5999, 0, 0.25]], "relaxed_in": "r²SCAN", "starting_structure": "a measured one from the Crystallography Open Database"}, "ground_state": {"method": "r²SCAN", "program": "dft", "energy_above_hull_meV_per_atom": 0, "magnetic_order": "ferromagnetic", "kind_of_order_is_decided_in_this_method": false}, "notes_on_the_results": {"notes": ["Its heat of solution on Ga is 0.20 eV, counted from fcc Cu (space group Fm-3m). That is for the growth of the host that favours the solute most, with a chemical potential, counted from the element at 0 K, of −1.44 eV for Ga, in equilibrium with solid ZrTiGa from Alexandria and solid Zr₂Ga from the Materials Project. The heat would be 1.12 eV on Ti and 1.39 eV on Zr, in the growth that favours each. So those differences needn't be site preferences. The Cu prefers the site of Ga to that of Ti by 1.02 eV where the host is grown poorest in Ga, and the site of Ga to that of Ti by 0.53 eV where it is poorest in Ti or Zr. At saturation the heat on Ga is 0.46 eV, with chemical potentials, counted from the elements at 0 K, of −0.26 eV for Cu and −1.44 eV for Ga, in equilibrium with solid ZrTiGa from Alexandria, solid Zr₇Cu₁₀ from the Materials Project and solid Zr₂Ga from the Materials Project. That heat depends on how stable solid ZrTiGa really is, for which only a predicted structure was used. The higher the heat at saturation, the less dissolves.", "With the Cu on Ga, relaxing moves the nearest atoms: 5 Zr by 0.04 Å inwards on average; 4 Ti by under 0.01 Å; 2 Ga by 0.03 Å inwards. The Cu ends 0.02 Å off the site, and as nearest neighbours has 5 Zr at 2.73 to 2.98 Å, 4 Ti at 2.78 Å and 2 Ga at 3.13 Å. By the cell's stress and the host's bulk modulus, each atom of Cu would shrink the crystal by 2.5 Å³, or 13% of a mean atom's volume. The Cu has a moment of 0.14 μB, along the host's. It changes the crystal's net moment by +2.16 μB.", "On Ti the Cu would change the volume by −4.9 Å³, has next to no moment, and has 2 Ti at 2.75 Å and 6 Ga at 2.79 Å. On Zr it would change the volume by −9.7 Å³, has next to no moment, and has 5 Ga at 2.63 to 3.09 Å.", "No site between the atoms was calculated. Each cell was relaxed again after the Cu had been pushed 0.3 Å off its place, so that no symmetry could hold it. That gained no more than 0.02 eV. A lower form may still have been missed. Zero-point motion and the entropy of vibrations are left out.", "The remaining notes are on the crystal's structure and ground state.", "The magnetic order is undecided, since the lowest states are too close to rank with confidence."]}, "run_times": {"this_property": ["Choice of a supercell: 2 s on 16 vCPUs (AMD EPYC).", "r²SCAN single point, 12 runs (spin-polarised): from 27 s (16 atoms, 588 k-points) to 8.1 min (48 atoms, 196 k-points) on 16 vCPUs (AMD EPYC), summing to 27 min.", "r²SCAN relaxation in a fixed cell, 9 runs (48 atoms, 3×3×3 k-mesh, spin-polarised): from 75 s (3 steps) to 3.8 min (5 steps) on 16 vCPUs (AMD EPYC), summing to 21 min.", "Together these used 13 vCPU-hours.", "Its runs, timed or not, include those on the perfect crystal, but not any shared ones behind its elements' energies and its competing phases."]}}